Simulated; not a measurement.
{"formula": "Ba2Ag(BO3)2", "space_group": "C2/m", "property": "relaxed structure and formation energy", "method": {"name": "r²SCAN", "program": "dft", "known_error": "On oxides and halides in our tests, it missed measured formation enthalpies by 0.07 eV per atom and volumes by 1% on average. Its competing phases and elements may have used any of our builds. Put on one zero, their energies agreed within 0.13 meV per atom in nine of ten, but about one magnetic run in fifty ended in another state."}, "notes": ["The hull is built from a list of measured and predicted phases of these elements, in the same method. Most of those were relaxed by a learned potential and then loosely by DFT, which in a few left the potential's cell as it was.", "In our tests the cohesive energies of 22 transition metals missed by 0.4 eV per atom on average, and a compound carries its elements' errors in proportion.", "A label such as O1 counts that element's sites, in the structure's order.", "Our list of phases has no other structure of this formula, so none was compared.", "Its gap is called direct or indirect in the zone of the magnetic cell, which is twice as large as the crystal's primitive cell and folds its bands.", "r²SCAN can choose the wrong magnetic order, or give one to a crystal that really has none."], "caution": "Some of these results are doubtful; see the notes after them.", "structure": {"cell": {"a": 10.589, "b": 5.175, "c": 6.362, "beta": 115.42}, "sites": [["Ag", "2a", 0, 0, 0], ["Ba", "4i", 0.1963, 0, 0.7003], ["B", "4i", 0.481, 0, 0.2366], ["O", "4i", 0.3405, 0, 0.1606], ["O", "8j", 0.0594, 0.2729, 0.2813]], "relaxed_in": "r²SCAN", "before_relaxation": {"source": "a calculated one from the Open Quantum Materials Database", "space_group": "C2/m", "cell": {"a": 10.039, "b": 5.274, "c": 6.424, "beta": 117.6}, "sites": [["Ag", "2a", 0, 0, 0], ["Ba", "4i", 0.2046, 0, 0.6951], ["B", "4i", 0.4567, 0, 0.2394], ["O", "4i", 0.3073, 0, 0.1714], ["O", "8j", 0.0407, 0.2756, 0.2795]]}}, "values": {"formation_energy_eV_per_atom": -2.483, "energy_above_hull_meV_per_atom": 0, "cohesive_energy_eV_per_atom": 5.79, "band_gap_eV": 0.59, "gap_is_direct": false, "least_direct_gap_eV": 0.66, "density_g_per_cm3": 5.27, "volume_Å3_per_atom": 14.31, "magnetic_order": "antiferromagnetic", "kind_of_order_is_decided_in_this_method": true, "net_moment_μB_per_formula_unit": 0.0, "dimensions_of_bonding": 3, "is_polar": false, "nearest_neighbours_Å": {"B–O": 1.35, "Ag–O": 2.15, "Ba–O": 2.66}, "neighbours": {"Ag": "4 O at 2.15 Å [AgO₄ square, angles 82 to 98°]", "Ba": "9 O at 2.66 to 3.10 Å", "B": "3 O (1 at 1.35 and 2 at 1.40 Å)", "O1": "1 B at 1.35 Å and 3 Ba (1 at 2.66 and 2 at 2.82 Å)", "O2": "1 B at 1.40 Å, 1 Ag at 2.15 Å (B–O–Ag 117°) and 3 Ba (1 at 2.80, 1 at 2.81 and 1 at 3.10 Å)"}, "shortest_distances_of_other_pairs_Å": {"Ba–B": 3.27, "Ag–Ba": 3.37, "Ba–Ba": 3.83}, "lowest_mixture_of_other_formulas": [{"formula": "BaB2O4", "space_group": "P2_1/c", "share_of_atoms": 0.398, "formation_energy_eV_per_atom": -2.903, "structure_is_from": "our own calculations"}, {"formula": "Ba3(BO3)2", "space_group": "C2/c", "share_of_atoms": 0.375, "formation_energy_eV_per_atom": -3.026, "structure_is_from": "our own calculations"}, {"formula": "BaAg2O4", "space_group": "I4_1/a", "share_of_atoms": 0.159, "formation_energy_eV_per_atom": -1.074, "structure_is_by_analogy": true}, {"formula": "Ag2O", "space_group": "Pn-3m", "share_of_atoms": 0.068, "formation_energy_eV_per_atom": -0.148, "structure_is_from": "the Materials Project"}], "energy_above_that_mixture_meV_per_atom": -13}, "notes_on_the_results": {"notes": ["DFT reaches this structure both by itself and after a learned potential has taken the relaxation's first steps. No distortion of lower symmetry was looked for, except any that an order of spins or orbitals brings, so the crystal may be unstable against one.", "Through its 4 O, Ag shares edges with 4 Ba, and corners with 4 Ba and 4 B. Through its 9 O, Ba shares a face with 1 Ba, edges with 2 Ag, 4 Ba and 3 B, and corners with 2 Ag, 6 Ba and 3 B. Through its 3 O, B shares edges with 3 Ba, and corners with 2 Ag and 3 Ba.", "The formation energy is relative to fcc Ag, bcc Ba, α-rhombohedral B and O₂ molecules.", "The BaB₂O₄ in the mixture lies 8 meV per atom below a measured form, which is in space group R3c (COD 2015570).", "The relaxed crystal is itself among the listed phases, one from OQMD.", "Without a U, the gap in r²SCAN of a compound with moments on an open d shell can be several times too narrow."]}, "run_times": {"relaxation_and_ground_state": ["The learned potential PET-MAD, first guess at the structure, which DFT may not use (11 atoms): 12 s on 4 vCPUs (Intel Xeon).", "r²SCAN single point, 3 runs (11 atoms): from 11 s (200 k-points, light settings) to 15 s (60 k-points, spin-polarised) on 4 vCPUs (AMD EPYC), summing to 40 s.", "r²SCAN single point, 23 runs (spin-polarised): from 7 s (11 atoms, 200 k-points, light settings) to 25 s (11 atoms, 576 k-points) on 16 vCPUs (AMD EPYC), summing to 4.9 min.", "r²SCAN relaxation, 5 runs (spin-polarised): from 10 s (11 atoms, 120 k-points, 2 steps) to 20 s (22 atoms, 75 k-points, 4 steps) on 16 vCPUs (AMD EPYC), summing to 74 s.", "r²SCAN single point with band energies, 2 runs (22 atoms, 126 k-points, spin-polarised): 35 s (bands at 93 k-points) and 36 s (bands at 236 k-points) on 16 vCPUs (AMD EPYC).", "Together these used 2.0 vCPU-hours."]}}